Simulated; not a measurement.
{"formula": "C11H11ClNO5Re", "space_group": "Pc", "property": "electric field gradients and quadrupole couplings", "method": {"name": "r²SCAN+rVV10", "program": "dft", "known_error": "In our tests on 74 crystals, 83 quadrupole couplings of various elements lay typically 10% from the measured ones, and within 25% four times in five, though small ones can be far off."}, "notes": ["The gradients are for atoms at rest. Vzz is the tensor's principal value of largest size. A coupling is the size of eQVzz/h, for the isotope's tabulated quadrupole moment Q (Stone, IAEA, INDC(NDS)-0833, 2021). A site's number counts its element's sites in the structure's order. The gradients are calculated with harder PAW data than usual, which can change the gradients at elements other than Re by about a tenth.", "Spin–orbit coupling is left out, which can move the gradients at and beside Re. In our tests it moved some heavy elements' by next to nothing, and Bi's in Bi₂Se₃ by over half.", "Our tests had no ²H, and no ¹⁴N in a molecule. Where water or a CH₃, NH₃ or NH₄ group turns, a measured coupling is an average, and can be far smaller.", "The remaining notes are on the crystal's structure and ground state.", "In a crystal of molecules, the gap in r²SCAN+rVV10 was typically 35 to 45% narrower than by G₀W₀ in our tests."], "caution": "Some of these results are doubtful; see the notes after them.", "values": {"sites": {"N": {"Vzz_1e21_V_per_m2": -5.56, "asymmetry": 0.07, "isotope": "14N", "quadrupole_coupling_size_MHz": 2.75, "highest_NQR_line_MHz": 2.11}, "H1": {"Vzz_1e21_V_per_m2": 2.77, "asymmetry": 0.04, "isotope": "2H", "quadrupole_coupling_size_MHz": 0.191, "highest_NQR_line_MHz": 0.145}, "H2": {"Vzz_1e21_V_per_m2": 2.46, "asymmetry": 0.02, "isotope": "2H", "quadrupole_coupling_size_MHz": 0.17, "highest_NQR_line_MHz": 0.128}, "H3": {"Vzz_1e21_V_per_m2": 2.63, "asymmetry": 0.08, "isotope": "2H", "quadrupole_coupling_size_MHz": 0.181, "highest_NQR_line_MHz": 0.14}, "H4": {"Vzz_1e21_V_per_m2": 2.61, "asymmetry": 0.1, "isotope": "2H", "quadrupole_coupling_size_MHz": 0.18, "highest_NQR_line_MHz": 0.14}, "H5": {"Vzz_1e21_V_per_m2": 2.64, "asymmetry": 0.09, "isotope": "2H", "quadrupole_coupling_size_MHz": 0.182, "highest_NQR_line_MHz": 0.141}, "H6": {"Vzz_1e21_V_per_m2": 2.67, "asymmetry": 0.1, "isotope": "2H", "quadrupole_coupling_size_MHz": 0.185, "highest_NQR_line_MHz": 0.143}, "H7": {"Vzz_1e21_V_per_m2": 2.66, "asymmetry": 0.08, "isotope": "2H", "quadrupole_coupling_size_MHz": 0.184, "highest_NQR_line_MHz": 0.142}, "H8": {"Vzz_1e21_V_per_m2": 2.52, "asymmetry": 0.09, "isotope": "2H", "quadrupole_coupling_size_MHz": 0.174, "highest_NQR_line_MHz": 0.135}, "H9": {"Vzz_1e21_V_per_m2": 2.77, "asymmetry": 0.05, "isotope": "2H", "quadrupole_coupling_size_MHz": 0.192, "highest_NQR_line_MHz": 0.146}, "H10": {"Vzz_1e21_V_per_m2": 2.72, "asymmetry": 0.02, "isotope": "2H", "quadrupole_coupling_size_MHz": 0.188, "highest_NQR_line_MHz": 0.142}, "H11": {"Vzz_1e21_V_per_m2": 2.73, "asymmetry": 0.1, "isotope": "2H", "quadrupole_coupling_size_MHz": 0.189, "highest_NQR_line_MHz": 0.146}, "Re": {"Vzz_1e21_V_per_m2": -17.5, "asymmetry": 0.98, "isotope": "187Re", "quadrupole_coupling_size_MHz": 821, "highest_NQR_line_MHz": 218}, "C1": {"Vzz_1e21_V_per_m2": 2.82, "asymmetry": 0.81}, "C2": {"Vzz_1e21_V_per_m2": -3.95, "asymmetry": 0.9}, "C3": {"Vzz_1e21_V_per_m2": -7.36, "asymmetry": 0.04}, "C4": {"Vzz_1e21_V_per_m2": -7.16, "asymmetry": 0.04}, "C5": {"Vzz_1e21_V_per_m2": 5.49, "asymmetry": 0.03}, "C6": {"Vzz_1e21_V_per_m2": 4.93, "asymmetry": 0.09}, "C7": {"Vzz_1e21_V_per_m2": 3.91, "asymmetry": 0.03}, "C8": {"Vzz_1e21_V_per_m2": 4.57, "asymmetry": 0.04}, "C9": {"Vzz_1e21_V_per_m2": 3.64, "asymmetry": 0.87}, "C10": {"Vzz_1e21_V_per_m2": -7.02, "asymmetry": 0.05}, "C11": {"Vzz_1e21_V_per_m2": 3.74, "asymmetry": 0.16}, "O1": {"Vzz_1e21_V_per_m2": -18.1, "asymmetry": 0.72, "isotope": "17O", "quadrupole_coupling_size_MHz": 11.2, "highest_NQR_line_MHz": 3.1}, "O2": {"Vzz_1e21_V_per_m2": -0.51, "asymmetry": 0.6, "isotope": "17O", "quadrupole_coupling_size_MHz": 0.316, "highest_NQR_line_MHz": 0.089}, "O3": {"Vzz_1e21_V_per_m2": 17.9, "asymmetry": 0.9, "isotope": "17O", "quadrupole_coupling_size_MHz": 11.1, "highest_NQR_line_MHz": 2.98}, "O4": {"Vzz_1e21_V_per_m2": -0.65, "asymmetry": 0.71, "isotope": "17O", "quadrupole_coupling_size_MHz": 0.403, "highest_NQR_line_MHz": 0.112}, "O5": {"Vzz_1e21_V_per_m2": 1.38, "asymmetry": 0.76, "isotope": "17O", "quadrupole_coupling_size_MHz": 0.857, "highest_NQR_line_MHz": 0.236}, "Cl": {"Vzz_1e21_V_per_m2": 12.3, "asymmetry": 0.12, "isotope": "35Cl", "quadrupole_coupling_size_MHz": 24.2, "highest_NQR_line_MHz": 12.1}}}, "structure": {"cell": {"a": 6.563, "b": 8.203, "c": 12.267, "beta": 104.3}, "sites": [["N", "2a", -0.0001, 0.1936, -0.0023], ["H", "2a", 0.0372, 0.4174, 0.4208], ["H", "2a", 0.1035, 0.4709, 0.1627], ["H", "2a", 0.2894, 0.3112, 0.3387], ["H", "2a", 0.4103, 0.4196, 0.9563], ["H", "2a", 0.4774, 0.434, 0.2912], ["H", "2a", 0.5268, 0.2224, 0.3183], ["H", "2a", 0.5798, 0.4207, 0.5247], ["H", "2a", 0.5955, 0.3803, 0.0859], ["H", "2a", 0.684, 0.1855, 0.7372], ["H", "2a", 0.7981, 0.4793, 0.7448], ["H", "2a", 0.8228, 0.011, 0.9034], ["Re", "2a", 0.1389, 0.0372, 0.1397], ["C", "2a", 0.0585, 0.3509, 0.0029], ["C", "2a", 0.1992, 0.4129, 0.1119], ["C", "2a", 0.2647, 0.081, 0.7736], ["C", "2a", 0.345, 0.0487, 0.5706], ["C", "2a", 0.406, 0.3139, 0.289], ["C", "2a", 0.491, 0.4723, 0.0371], ["C", "2a", 0.7888, 0.2367, 0.8115], ["C", "2a", 0.8521, 0.3984, 0.8159], ["C", "2a", 0.8653, 0.1383, 0.904], ["C", "2a", 0.9822, 0.1525, 0.5936], ["C", "2a", 0.9874, 0.4566, 0.9135], ["O", "2a", 0.3048, 0.2741, 0.1735], ["O", "2a", 0.3376, 0.1572, 0.853], ["O", "2a", 0.3424, 0.471, 0.5977], ["O", "2a", 0.4704, 0.1047, 0.5298], ["O", "2a", 0.8896, 0.2719, 0.5643], ["Cl", "2a", 0.8862, 0.1799, 0.2279]], "relaxed_in": "r²SCAN+rVV10", "starting_structure": "a measured one from the Crystallography Open Database"}, "ground_state": {"method": "r²SCAN+rVV10", "program": "dft", "energy_above_hull_meV_per_atom": 249, "magnetic_order": "none"}, "notes_on_the_results": {"notes": ["By Löwdin's projections, Re's d orbitals hold 5.82 electrons, and dxy + dx²−y² − (dxz + dyz)/2 − dz² is +0.03, with z along the axis of Vzz. These counts move charge from anions to cations, so they compare only between sites with like neighbours, and to about 0.03 electron. A positive imbalance makes Vzz more positive, but uneven p orbitals, which aren't counted, often outweigh it.", "Where the asymmetry is near 1, Vzz's sign and axis say little."]}, "run_times": {"this_property": ["r²SCAN+rVV10 single point with electric field gradients (60 atoms, 72 k-points, 800 eV cutoff): 3.1 min on 16 vCPUs (Intel Xeon).", "r²SCAN+rVV10 single point (60 atoms, 72 k-points): 97 s on 16 vCPUs (Intel Xeon).", "Together these used 75 vCPU-minutes."]}}